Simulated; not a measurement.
{"formula": "Rb2RhNp3O12", "space_group": "P-1", "property": "magnetic ground state among collinear orders", "method": {"name": "r²SCAN", "program": "dft", "known_error": "On compounds of Ce, Yb and the actinides in our tests, it told rightly whether a magnet has a net moment or is an antiferromagnet in 29 of 41, and gave moments to 30 of 43 that have no magnetic order."}, "notes": ["The moments are spins alone, and a site's is that within a sphere whose radius is about 0.4 of its atom's shortest bond. That holds only a third to three quarters of a 4d or 5d ion's spin.", "A label such as Np2 counts that element's sites, in the structure's order.", "The values with spin–orbit coupling rest on a further run, with no atom moved and the spins started along c. All the others leave it out. A small change in an actinide's spin doesn't show that the coupling matters little.", "A partly filled 5f shell has several states in r²SCAN, and a calculation can end in one that is up to 0.1 eV per atom above the lowest, with another gap and another ranking of the magnetic orders. An order of the 5f electrons can distort a crystal far more here than it really does: in our tests it strained a cubic one by 3.5%.", "The moments on neptunium are the spins alone, without the orbital moment, which opposes the spin and is usually as large or larger. The real moments on neptunium, and their order, may be quite different, or they may vanish.", "r²SCAN puts the filled 5f levels of neptunium too high and the empty ones too low, so the real gap may be much wider than r²SCAN's, as it was by 1.5 to 2 eV in our tests of three dioxides.", "With spin–orbit coupling a gap in r²SCAN is usually too narrow, so it needn't be nearer the real one than the gap without.", "The magnetic orders were compared without spin–orbit coupling, which is strong on Rh, and can change which is lowest."], "caution": "Some of these results are doubtful; see the notes after them.", "structure": {"cell": {"a": 7.431, "b": 7.435, "c": 7.448, "alpha": 63.24, "beta": 63.24, "gamma": 63.45}, "sites": [["Rb", "2i", 0.383, 0.3497, 0.3645], ["Rh", "1a", 0, 0, 0], ["Np", "1b", 0, 0, 0.5], ["Np", "1c", 0, 0.5, 0], ["Np", "1d", 0.5, 0, 0], ["O", "2i", 0.0561, 0.6962, 0.0667], ["O", "2i", 0.0586, 0.6947, 0.6569], ["O", "2i", 0.0753, 0.0476, 0.702], ["O", "2i", 0.3059, 0.3406, 0.9378], ["O", "2i", 0.3071, 0.9301, 0.9508], ["O", "2i", 0.3347, 0.9437, 0.3124]], "relaxed_in": "r²SCAN", "starting_structure": "a calculated one from the Alexandria database"}, "values": {"magnetic_order": "ferrimagnetic", "kind_of_order_is_decided_in_this_method": true, "net_moment_μB_per_formula_unit": 0.0, "site_moments_μB": {"Rh": 0.5, "Np2": 0.99, "Np1": -0.96, "Np3": -0.96, "O5": 0.04, "O3": 0.15, "O2": 0.05, "O6": 0.06}, "with_spin_orbit": {"sizes_of_spin_moments_μB": {"Rh": 0.04, "Np": {"from": 0.76, "to": 0.88}, "O": 0.03}, "net_spin_moment_μB_per_formula_unit": 0.9}, "without_it_on_the_same_k_points": {"sizes_of_spin_moments_μB": {"Rh": 0.5, "Np": 0.97, "O": {"from": 0.01, "to": 0.15}}, "net_spin_moment_μB_per_formula_unit": 0.0}, "list_of_orders": [{"order": "the ground state's order (spins opposed in 2/3 of the Np–Rh pairs at 3.71 Å, 2/3 of the Np–Np pairs at 3.89 Å and 2/3 at 6.32 Å)", "energy_meV_per_magnetic_atom": -3.0}, {"order": "spins opposed in 1/3 of the Np–Rh pairs at 3.71 Å, 2/3 of the Np–Np pairs at 3.89 Å and 2/3 at 6.32 Å", "energy_meV_per_magnetic_atom": -2.4}, {"order": "spins opposed in 1/3 of the Np–Rh pairs at 3.71 Å, 2/3 of the Np–Np pairs at 3.89 Å and 1/3 at 6.32 Å", "energy_meV_per_magnetic_atom": -1.4}, {"order": "parallel spins", "energy_meV_per_magnetic_atom": 0}, {"order": "Np opposed to Rh (spins opposed in all of the Np–Rh pairs at 3.71 Å, none of the Np–Np pairs at 3.89 Å and none at 6.32 Å)", "energy_meV_per_magnetic_atom": 3.1}]}, "ground_state": {"method": "r²SCAN", "program": "dft", "energy_above_hull_meV_per_atom": 67}, "notes_on_the_results": {"notes": ["By their coarse meshes of k-points, the list's energies can be several meV off.", "The crystal's relaxation began in space group R-3m with 18 atoms in the primitive cell, and didn't keep that symmetry.", "Spins are opposed in all of the Np3–Rh pairs at 3.72 Å and in none of the Np2–Rh pairs at 3.72 Å. The pairs that O bridges at over 140° are Np–O–Rh at 3.72 Å (141 to 142°), 2/3 opposed.", "This is the lowest state found from nine collinear starts. The list's distances and energies, per Rh or Np atom, are from rougher runs with fewer k-points, on the structure to which parallel spins first relaxed. With the two compared states relaxed and with the full k-points, this state lies 13.6 meV per Rh or Np atom below parallel spins. The list leaves out further states, from −0.1 up.", "This order ends lower than in the list, after a relaxation that shifts atoms by up to 0.15 Å.", "Parallel spins gain 7.9 meV per Rh or Np atom by a distortion that changes the crystal's symmetry, to which an opposed order led, and the comparison allows for that. Much of that gain may come from another filling of the f orbitals, and not from the atoms' moves."]}}